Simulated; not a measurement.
{"property": "formation energy and charge levels of a defect in a 2D semiconductor or insulator", "host": "monolayer SnS₂ (1T)", "formula": "SnS2", "defect": "an adatom of Nb", "symbol": "Nb_ad", "series": ["Adatoms on monolayer SnS₂, with what is put in changing", "Monolayers with Nb as an adatom, with the host changing"], "method": "Plane-wave PAW DFT in our DFT code, on a free-standing monolayer that repeats only in its plane, with no symmetry and no vibrations. r²SCAN+rVV10 made 91 rough relaxations in a cell of 36 sites at one k-point, from different sites, remade bonds, random moves and net spins, and from the lowest neutral shapes among 120 relaxations in a learned potential. The search had no starts from the learned potential PET-MAD. In 3,051 other cases its starts gave a neutral form over 0.1 eV (4% of a typical gap) below the other first starts' in 1.0%, and such a form of another defect in 2.4%. That test covered only neutral states. r²SCAN+rVV10 relaxed the lowest few at each charge in the main cell of 108 sites at Γ, and HSE06, which has no dispersion here, relaxed the lowest few of those, and each charge's shape at the next. r²SCAN+rVV10 also tried HSE06's lowest. rev-vdW-DF2 relaxed only r²SCAN+rVV10's lowest, or failing that HSE06's. Each of these three functionals has its own lattice, which is held. Forces were brought under 0.025 eV/Å. The charges from −2 to +2 were tried. The screened hybrid is a single point on HSE06's structure. It is r²SCAN with a share of exact exchange that follows the sheet's calculated screening, from 13% at short range to 100% at long range. Spin–orbit coupling is only in the values that name it, which are single points with any moment along the normal. Each listed charge's lowest state in the main cell was tested by our DFT code's search for lower electronic states. A charged cell is corrected to a lone defect by our own form of the dielectric-slab correction (after Komsa and others, Phys. Rev. X 4, 031044), with r²SCAN+rVV10's static polarisabilities and the far atoms' potentials.", "lab_check_and_known_error": "This kind missed its lab check for levels, sites and ionisation energies, and passed it for the type of doping. The levels were measured by tunnelling in Mo and W dichalcogenides on substrates, while these sheets are free, and are themselves uncertain by 0.1 to 0.35 eV. With spin–orbit shifts added, HSE06's one-electron levels missed 21 measured depths by 0.30 eV on average (14% of the gap, against a mark of 10%), mostly by being shallower, and ordered 87% of clearly different pairs rightly. Its charge transition levels missed 12 by 0.29 eV (15%), the screened hybrid's by 0.27 (14%), and both ordered only 55% rightly. HSE06 had the measured type of doping in 24 of 26 cases, and the site, shape or spin in 10 of 14, some of them measured on thicker crystals, and two hosts' ionisation energies missed by 3% on average. Before doubtful measurements were set aside those were 25 of 29, 10 of 15 and, for three hosts, 6%. No formation energy was checked against a measurement. In r²SCAN+rVV10, and mostly in Mo and W dichalcogenides, a cell about twice as large moved formation energies and levels by 0.02 eV on average (under 1% of the mean energy or gap), though a shallow carrier's can move by 0.2. In that functional VASP repeated 49 formation energies to 0.02 eV on average (0.7% of their mean size), and 99 levels to under 0.01 eV (0.3% of the gap). In 59 cases from across this kind, a search with three times the starts found an HSE06 state that was over 0.1 eV lower (4% of a typical gap) at 10 of 195 charges, by up to 0.85 eV, though at none in a Mo or W dichalcogenide.", "definitions": "A defect counts as named while its guests stay near their sites and no other atom leaves its own by most of a bond. Other defects of the same atoms, such as swaps, weren't searched in full. Charge transition levels are thermodynamic, between the lowest shapes and spins found at each charge, and include the weakly screened energy of charging a sheet in vacuum. Of the band gaps, only the screened hybrid's and G₀W₀'s have that energy too, so a level just beyond another method's edge (a negative depth) can be inside a free sheet's gap. The screened hybrid's depths can be a few tenths of an eV too large, as its gap is mostly wider than G₀W₀'s and lacks spin–orbit coupling. A substrate or a dielectric would narrow the gap, and make donors and acceptors shallower. A carrier spreads over the cell if its mean weight on the outer half of the atoms is over 60% of that on all. A charge that is only such a carrier isn't counted, and a method that doesn't hold a charge has no value for its levels. A defect that is positive at mid-gap acts as a donor, and one that is negative as an acceptor, while a neutral one may still be a deep trap. There two charges are given where a level lies within 0.1 eV, and a neutral defect's spread carrier counts as given up. The screening length is 2π times the in-plane polarisability. One-electron levels are Kohn–Sham eigenvalues above that method's valence band, aligned by the far atoms with no charge correction. They're among the ten bands on either side of the last filled one, less those that spread over the cell. Without spin or spin–orbit coupling each holds two electrons. HSE06's solid reservoirs have r²SCAN+rVV10's cells, which are scaled to its own minimum unless they hold layers, chains or molecules. In a limit that is rich in one of the host's elements, the monolayer sets the other's, and no further compound is considered. A method in which the monolayer is unstable against its elements has no such limits. Heights count from the bent sheet, and nearest atoms are in Å from the defect's middle, with z along the normal. Moments are Hirshfeld's. A small v is a vacancy.", "notes": ["In HSE06 neutral Nb_ad is metastable, since a separate search found the same atom 0.43 eV lower inside the layer. No barrier between them was calculated.", "Nb_ad(-1) is counted, in r²SCAN+rVV10 and the runs that start from it, with a net spin of 4 μB and another shape. There: One Nb lies 0.61 Å beyond the sheet's outer plane of atoms, in line with a site of Sn along the normal, with 3 S at 2.38 Å and 1 Sn at 2.67 Å. Of the host's atoms, these have drawn apart: S–Sn from 2.57 to 3.32 Å (×3).", "At the charge -2, HSE06 didn't hold a further electron at the defect.", "The charge +3 wasn't tried, and may be stable too.", "In HSE06 the charge -1 is stable over less than 0.15 eV, which is within the method's error."], "host_values": {"lattice_constants_Å": {"HSE06": [3.66], "r²SCAN+rVV10": [3.655], "rev-vdW-DF2": [3.683]}, "bonds_in_HSE06_Å": {"Sn–S": [2.56]}, "band_gap_eV": {"HSE06": 2.52, "screened hybrid": 3.58, "r²SCAN+rVV10": 1.95, "rev-vdW-DF2": 1.48, "r²SCAN+rVV10 with spin–orbit coupling": 1.96, "G₀W₀ from r²SCAN, on HSE06's structure": 3.38}, "valence_band_from_the_vacuum_eV": {"HSE06": -7.44, "screened hybrid": -8.03, "r²SCAN+rVV10": -7.11, "rev-vdW-DF2": -6.95, "r²SCAN+rVV10 with spin–orbit coupling": -7.11}, "static_screening_length_in_r²SCAN+rVV10_Å": 46.2, "carriers_trapped_by_the_perfect_sheet": {"about": "In the same cells and methods, the sheet with no defect was searched for a pair of holes or of electrons that traps itself, from joined atoms and broken bonds, and in HSE06 for a single carrier, from a few distortions. A positive depth means that they are lower trapped than in the band, and a negative one that the state is metastable. No barrier to trapping was calculated, and none of this was checked against a measurement.", "states": [{"carriers": "two holes", "structure_in_HSE06": "Of the host's atoms, these have drawn together: S–S from 3.66 to 2.11 Å. Of the host's atoms, these have drawn apart: S–Sn from 2.56 to 3.73 Å and S–Sn from 2.56 to 3.74 Å. The sheet bends by 0.2 Å across the cell.", "transition": "(+2/0)", "above_the_valence_band_eV": {"HSE06": 0.08, "screened hybrid": 0.51, "r²SCAN+rVV10": -0.37}}]}, "formation_energy_eV_per_formula_unit": {"HSE06": -1.36, "r²SCAN+rVV10": -1.38, "rev-vdW-DF2": -1.11}}, "formation_energy_when_neutral_eV": {"caution": "Some of these results are doubtful; see the notes after them.", "from bcc Nb": {"HSE06": 1.16, "r²SCAN+rVV10": 1.23, "rev-vdW-DF2": 0.92}, "notes_on_the_results": {"caution": ["The defect overlaps its images, so this value depends on the cell's size. In r²SCAN+rVV10 it moves by +0.14 eV from Γ to the zone's boundary. At the charge 0 the adatom has sunk in and pushed the atom under it towards the other face, nearly as a split interstitial, so this isn't a plain adatom's value."]}}, "energy_released_as_the_free_neutral_atom_joins_the_sheet_eV": {"HSE06": 4.99, "r²SCAN+rVV10": 5.53, "rev-vdW-DF2": 6.42}, "charge_with_the_Fermi_level_at_mid_gap": {"HSE06": "+1", "screened hybrid": "+1", "r²SCAN+rVV10": "+1", "rev-vdW-DF2": "+1"}, "charges_stable_within_the_gap": {"HSE06": [2, 1, 0, -1], "screened hybrid": [2, 1, 0, -1]}, "charge_transition_levels": [{"transition": "(+2/+1)", "caution": "Some of these results are doubtful; see the notes after them.", "from_the_vacuum_eV": {"HSE06": -6.63, "screened hybrid": -6.75, "r²SCAN+rVV10": -6.66, "rev-vdW-DF2": -6.64, "r²SCAN+rVV10 with spin–orbit coupling": -6.65}, "above_the_valence_band_eV": {"HSE06": 0.81, "screened hybrid": 1.28, "r²SCAN+rVV10": 0.45, "rev-vdW-DF2": 0.3, "r²SCAN+rVV10 with spin–orbit coupling": 0.46}, "below_the_conduction_band_eV": {"HSE06": 1.72, "screened hybrid": 2.31, "r²SCAN+rVV10": 1.5, "rev-vdW-DF2": 1.18, "r²SCAN+rVV10 with spin–orbit coupling": 1.5}, "notes_on_the_results": {"caution": ["At the charge +2 the adatom has sunk in and pushed the atom under it towards the other face, nearly as a split interstitial, so this isn't a plain adatom's value."]}}, {"transition": "(+1/0)", "caution": "Some of these results are doubtful; see the notes after them.", "from_the_vacuum_eV": {"HSE06": -5.45, "screened hybrid": -5.47, "r²SCAN+rVV10": -5.64, "rev-vdW-DF2": -5.9, "r²SCAN+rVV10 with spin–orbit coupling": -5.63}, "above_the_valence_band_eV": {"HSE06": 1.99, "screened hybrid": 2.56, "r²SCAN+rVV10": 1.48, "rev-vdW-DF2": 1.05, "r²SCAN+rVV10 with spin–orbit coupling": 1.48}, "below_the_conduction_band_eV": {"HSE06": 0.54, "screened hybrid": 1.03, "r²SCAN+rVV10": 0.48, "rev-vdW-DF2": 0.44, "r²SCAN+rVV10 with spin–orbit coupling": 0.48}, "notes_on_the_results": {"caution": ["At the charge 0 the adatom has sunk in and pushed the atom under it towards the other face, nearly as a split interstitial, so this isn't a plain adatom's value."]}}, {"transition": "(0/-1)", "caution": "Some of these results are doubtful; see the notes after them.", "from_the_vacuum_eV": {"HSE06": -4.92, "screened hybrid": -4.95, "r²SCAN+rVV10": -5.0, "rev-vdW-DF2": -5.28, "r²SCAN+rVV10 with spin–orbit coupling": -4.99}, "above_the_valence_band_eV": {"HSE06": 2.52, "screened hybrid": 3.08, "r²SCAN+rVV10": 2.12, "rev-vdW-DF2": 1.66, "r²SCAN+rVV10 with spin–orbit coupling": 2.12}, "below_the_conduction_band_eV": {"HSE06": 0.0, "screened hybrid": 0.51, "r²SCAN+rVV10": -0.16, "rev-vdW-DF2": -0.18, "r²SCAN+rVV10 with spin–orbit coupling": -0.16}, "notes_on_the_results": {"caution": ["The defect overlaps its images, so this value depends on the cell's size. In r²SCAN+rVV10 it moves by +0.19 eV from Γ to the zone's boundary. At the charges 0 and -1 the adatom has sunk in and pushed the atom under it towards the other face, nearly as a split interstitial, so this isn't a plain adatom's value. At the charge -1, r²SCAN+rVV10 has another shape or spin than HSE06, and rev-vdW-DF2 starts from that. At the charge -1 the same atoms were 0.2 eV lower as another defect, in r²SCAN+rVV10's rough search, which may be this same form."]}}], "agreement_of_the_methods": "HSE06, r²SCAN+rVV10 and rev-vdW-DF2 agree on the sign of the formation energy from the elements, and span 0.31 eV, or 25% of the largest. HSE06, screened hybrid, r²SCAN+rVV10 and rev-vdW-DF2 agree on its charge at mid-gap. From the vacuum, the 4 functionals' (+2/+1) levels span 0.12 eV, or 5% of HSE06's gap. From the vacuum, the 4 functionals' (+1/0) levels span 0.45 eV, or 18% of HSE06's gap. From the vacuum, the 4 functionals' (0/-1) levels span 0.36 eV, or 14% of HSE06's gap.", "states": [{"charge": 2, "method": "HSE06", "net_spin_μB": 1, "structure": "One Nb lies 0.65 Å beyond the sheet's outer plane of atoms, in line with a site of Sn along the normal, with 3 S at 2.30, 2.33 and 2.36 Å and 1 Sn at 2.69 Å. Of the host's atoms, these have drawn apart: S–Sn from 2.56 to 3.23 Å and S–Sn from 2.56 to 3.26 Å (×2).", "largest_moments_μB": ["Nb 0.77"], "Bader_charges_e": ["Nb +1.54"], "one_electron_levels_in_the_gap_eV": {"HSE06": ["1.06: up, filled, 51% on Nb, 41% on S, 8% on Sn", "2.19: up, empty, 48% on S, 31% on Nb, 21% on Sn", "2.29: up, empty, 62% on S, 31% on Sn, 8% on Nb", "2.33: up, empty, 57% on S, 27% on Sn, 16% on Nb", "0.04: down, filled, 60% on S, 23% on Nb, 17% on Sn", "2.31 (×2): down, empty, 62% on S, 32% on Sn, 7% on Nb", "2.47: down, empty, 50% on S, 26% on Nb, 24% on Sn"], "r²SCAN+rVV10 with spin–orbit coupling": ["1.13: filled", "1.54: empty", "1.72 (×3): empty", "1.75: empty", "1.84: empty"]}, "charge_correction_eV": 2.56, "nearest_atoms": ["Nb 0.00 0.00 2.06", "S 1.95 -1.15 1.67", "S -0.05 2.30 1.68", "S -2.02 -1.14 1.68", "Sn -0.02 0.00 -0.62"]}, {"charge": 1, "method": "HSE06", "net_spin_μB": 2, "structure": "One Nb lies 0.69 Å beyond the sheet's outer plane of atoms, in line with a site of Sn along the normal, with 3 S at 2.40 Å and 1 Sn at 2.67 Å. Of the host's atoms, these have drawn apart: S–Sn from 2.56 to 3.21 Å (×3).", "largest_moments_μB": ["Nb 1.48", "S 0.05", "S 0.05", "S 0.05"], "Bader_charges_e": ["Nb +1.37"], "one_electron_levels_in_the_gap_eV": {"HSE06": ["0.11: up, filled, 57% on S, 26% on Nb, 17% on Sn", "1.19 (×2): up, filled, 52% on Nb, 38% on S, 9% on Sn", "0.37: down, filled, 57% on S, 22% on Nb, 21% on Sn"], "r²SCAN+rVV10 with spin–orbit coupling": ["0.08: filled", "0.25: filled", "1.23 (×2): filled"]}, "charge_correction_eV": 0.7, "nearest_atoms": ["Nb 0.00 0.00 2.14", "S 2.04 -1.18 1.65", "S 0.00 2.35 1.65", "S -2.04 -1.18 1.66", "Sn 0.00 0.00 -0.54"]}, {"charge": 0, "method": "HSE06", "net_spin_μB": 3, "structure": "One Nb lies 0.63 Å beyond the sheet's outer plane of atoms, in line with a site of Sn along the normal, with 3 S at 2.38 (×2) and 2.42 Å and 1 Sn at 2.66 Å. Of the host's atoms, these have drawn apart: S–Sn from 2.56 to 3.27 Å (×2) and S–Sn from 2.56 to 3.30 Å.", "largest_moments_μB": ["Nb 1.58", "Sn 0.09", "Sn 0.09", "S 0.07", "S 0.07", "S 0.07", "S 0.07"], "Bader_charges_e": ["Nb +1.34"], "one_electron_levels_in_the_gap_eV": {"HSE06": ["0.13: up, filled, 56% on S, 25% on Nb, 18% on Sn", "1.33: up, filled, 53% on Nb, 37% on S, 10% on Sn", "1.37: up, filled, 53% on Nb, 37% on S, 10% on Sn", "2.14: up, filled, 61% on S, 29% on Sn, 10% on Nb", "0.41: down, filled, 56% on S, 23% on Sn, 22% on Nb"], "r²SCAN+rVV10 with spin–orbit coupling": ["0.07: filled", "0.25: filled", "1.34 (×2): filled", "1.72: filled"]}, "nearest_atoms": ["Nb 0.00 0.00 2.06", "S -2.01 -1.22 1.67", "S 2.01 -1.23 1.66", "S -0.01 2.39 1.67", "Sn 0.00 0.00 -0.61"]}, {"charge": -1, "method": "HSE06", "net_spin_μB": 2, "structure": "One Nb lies 0.60 Å beyond the sheet's outer plane of atoms, in line with a site of Sn along the normal, with 3 S at 2.29, 2.41 and 2.44 Å and 1 Sn at 2.68 Å. Of the host's atoms, these have drawn apart: S–Sn from 2.56 to 3.06 Å, S–Sn from 2.56 to 3.30 Å, S–Sn from 2.56 to 3.38 Å and S–Sn from 2.56 to 3.47 Å.", "largest_moments_μB": ["Nb 1.46", "S 0.06", "Sn 0.06"], "Bader_charges_e": ["Nb +1.37"], "one_electron_levels_in_the_gap_eV": {"HSE06": ["0.13: up, filled, 87% on S, 9% on Sn", "0.18: up, filled, 65% on S, 19% on Nb, 16% on Sn", "1.42: up, filled, 58% on Nb, 34% on S, 8% on Sn", "1.61 (×2): up, filled, 52% on S, 26% on Nb, 22% on Sn", "0.41: down, filled, 56% on S, 23% on Sn, 21% on Nb", "1.64: down, filled, 66% on S, 32% on Sn"], "r²SCAN+rVV10 with spin–orbit coupling": ["0.07: filled", "0.25: filled", "1.41 (×2): filled", "1.74 (×2): filled"]}, "charge_correction_eV": 0.52, "nearest_atoms": ["Nb 0.00 0.00 2.05", "S 1.74 -1.49 2.03", "S -2.05 -1.22 1.67", "S 0.02 2.41 1.66", "Sn 0.10 0.03 -0.63"], "next_states_found": [{"higher_by_eV": {"HSE06": 0.11}, "net_spin_μB": 2, "structure": "One Nb lies 0.61 Å beyond the sheet's outer plane of atoms, in line with a site of Sn along the normal, with 3 S at 2.37 (×2) and 2.42 Å and 1 Sn at 2.66 Å. Of the host's atoms, these have drawn apart: S–Sn from 2.56 to 3.31 Å (×2) and S–Sn from 2.56 to 3.33 Å."}, {"higher_by_eV": {"HSE06": 0.12}, "net_spin_μB": 4, "structure": "One Nb lies 0.59 Å beyond the sheet's outer plane of atoms, in line with a site of Sn along the normal, with 3 S at 2.39 Å and 1 Sn at 2.66 Å. Of the host's atoms, these have drawn apart: S–Sn from 2.56 to 3.33 Å (×3)."}]}], "lowest_neutral_shapes_of_the_search": [{"method": "r²SCAN+rVV10, roughly, in the small cell", "above_the_lowest_eV": 0.0, "net_spin_μB": 3, "structure": "One Nb lies 0.59 Å beyond the sheet's outer plane of atoms, in line with a site of Sn along the normal, with 3 S at 2.37 Å and 1 Sn at 2.67 Å. Of the host's atoms, these have drawn apart: S–Sn from 2.57 to 3.29 Å, S–Sn from 2.57 to 3.35 Å and S–Sn from 2.57 to 3.36 Å."}, {"method": "r²SCAN+rVV10, roughly, in the small cell", "above_the_lowest_eV": 1.82, "net_spin_μB": 5, "structure": "One Nb lies 1.45 Å beyond the sheet's outer plane of atoms, in line with a site of S on the sheet's far side along the normal, with 3 S at 2.38 (×2) and 2.39 Å."}], "run_times": ["r²SCAN+rVV10 single point in our DFT code (36 atoms): 12 s on 4 vCPUs (AMD EPYC).", "r²SCAN+rVV10 rough relaxations of the search, up to eight in turn, in our DFT code, 20 runs (37 atoms): 38 to 4,260 s each on 4 vCPUs (AMD EPYC 9755).", "relaxations with a learned potential, and not DFT (37 atoms): 15 s on one shared H100.", "r²SCAN+rVV10 single point in our DFT code, 6 runs (108 to 109 atoms): 27 to 212 s each on 16 vCPUs (AMD EPYC, AMD EPYC 9755).", "r²SCAN+rVV10 relaxation in our DFT code, 11 runs (109 atoms): 153 to 346 s each on 16 vCPUs (AMD EPYC 9755).", "HSE06 single point in our DFT code (108 atoms): 14 s on one H100.", "HSE06 relaxation in our DFT code, 9 runs (109 atoms): 15 to 27 s each on one H100.", "HSE06 search for a lower electronic state in our DFT code, 4 runs (109 atoms): 30 to 60 s each on one H100.", "r²SCAN+rVV10 search for a lower electronic state in our DFT code, 4 runs (109 atoms): 311 to 614 s each on 16 vCPUs (AMD EPYC 9755).", "screened hybrid single point in our DFT code (108 atoms): 26 s on one H200.", "screened hybrid single point with a search for a lower electronic state in our DFT code, 4 runs (109 atoms): 80 to 148 s each on one H100.", "rev-vdW-DF2 single point in our DFT code (108 atoms): 23 s on 16 vCPUs (AMD EPYC).", "rev-vdW-DF2 relaxation with a search for a lower electronic state in our DFT code, 4 runs (109 atoms): 312 to 569 s each on 16 vCPUs (AMD EPYC 9755).", "r²SCAN+rVV10 spin–orbit single point in our DFT code (108 atoms): 13 s on one H200.", "r²SCAN+rVV10 spin–orbit single point with a search for a lower electronic state in our DFT code, 4 runs (109 atoms): 25 to 43 s each on one H100."]}